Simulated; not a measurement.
{"formula": "CdCoP2O7", "space_group": "P1", "property": "electric field gradients and quadrupole couplings", "method": {"name": "r²SCAN+U (U = 2.3 eV on Co)", "program": "dft", "known_error": "In our tests on 74 crystals, none a known magnet or with a U, 83 quadrupole couplings lay typically 10% from the measured ones, but small ones can be far off, and in four salts with nearly degenerate d orbitals Fe's Mössbauer splittings were mostly 1.6 to 3 times too large."}, "notes": ["The gradients are for atoms at rest. Vzz is the tensor's principal value of largest size. A coupling is the size of eQVzz/h, for the isotope's tabulated quadrupole moment Q (Stone, IAEA, INDC(NDS)-0833, 2021). A site's number counts its element's sites in the structure's order.", "The gradients are those of the magnetic state, whose order, uneven filling of the orbitals or slight distortion can give a site a gradient or an asymmetry that the structure's symmetry forbids. Where it makes a site's atoms differ, the largest is given. An NQR line leaves out the hyperfine field of that order, which would split it.", "The remaining notes are on the crystal's structure and ground state.", "In our tests on oxides, the gap in r²SCAN with a U missed measured ones by 0.5 eV on average, and was about as often too wide as too narrow.", "r²SCAN+U can choose the wrong magnetic order, or give one to a crystal that really has none.", "With a U, an order of the d orbitals can distort a crystal far more than it really does."], "caution": "Some of these results are doubtful; see the notes after them.", "values": {"sites": {"Cd": {"Vzz_1e21_V_per_m2": 13.3, "asymmetry": 0.25}, "Co": {"Vzz_1e21_V_per_m2": 7.98, "asymmetry": 0.91, "Vzz_axis": "at 58° to its shortest bond (to O)", "isotope": "59Co", "quadrupole_coupling_size_MHz": 81.1, "highest_NQR_line_MHz": 15.8}, "P1": {"Vzz_1e21_V_per_m2": 6.26, "asymmetry": 0.17}, "P2": {"Vzz_1e21_V_per_m2": 6.24, "asymmetry": 0.17}, "O1": {"Vzz_1e21_V_per_m2": 9.45, "asymmetry": 0.75, "isotope": "17O", "quadrupole_coupling_size_MHz": 5.85, "highest_NQR_line_MHz": 1.61}, "O2": {"Vzz_1e21_V_per_m2": 9.44, "asymmetry": 0.63, "isotope": "17O", "quadrupole_coupling_size_MHz": 5.85, "highest_NQR_line_MHz": 1.64}, "O3": {"Vzz_1e21_V_per_m2": 9.52, "asymmetry": 0.56, "isotope": "17O", "quadrupole_coupling_size_MHz": 5.89, "highest_NQR_line_MHz": 1.68}, "O4": {"Vzz_1e21_V_per_m2": 14.4, "asymmetry": 0.26, "isotope": "17O", "quadrupole_coupling_size_MHz": 8.93, "highest_NQR_line_MHz": 2.64}, "O5": {"Vzz_1e21_V_per_m2": 9.58, "asymmetry": 0.55, "isotope": "17O", "quadrupole_coupling_size_MHz": 5.93, "highest_NQR_line_MHz": 1.69}, "O6": {"Vzz_1e21_V_per_m2": 9.46, "asymmetry": 0.55, "isotope": "17O", "quadrupole_coupling_size_MHz": 5.86, "highest_NQR_line_MHz": 1.67}, "O7": {"Vzz_1e21_V_per_m2": 9.41, "asymmetry": 0.73, "isotope": "17O", "quadrupole_coupling_size_MHz": 5.83, "highest_NQR_line_MHz": 1.61}}}, "structure": {"cell": {"a": 4.541, "b": 5.408, "c": 5.429, "alpha": 104.21, "beta": 96.91, "gamma": 97.08}, "sites": [["Cd", "1a", 0, 0, 0], ["Co", "1a", 0.994, 0.6149, 0.3856], ["P", "1a", 0.4075, 0.5109, 0.9202], ["P", "1a", 0.5837, 0.0827, 0.4943], ["O", "1a", 0.2095, 0.4094, 0.0946], ["O", "1a", 0.2422, 0.6493, 0.7494], ["O", "1a", 0.288, 0.9333, 0.3361], ["O", "1a", 0.4941, 0.249, 0.754], ["O", "1a", 0.7045, 0.6681, 0.0683], ["O", "1a", 0.7504, 0.2552, 0.3574], ["O", "1a", 0.7809, 0.9077, 0.5947]], "relaxed_in": "r²SCAN+U (U = 2.3 eV on Co)", "starting_structure": "a calculated one from the Open Quantum Materials Database"}, "ground_state": {"method": "r²SCAN+U", "program": "dft", "energy_above_hull_meV_per_atom": 1, "magnetic_order": "antiferromagnetic"}, "notes_on_the_results": {"notes": ["By Löwdin's projections, Co's d orbitals hold 7.19 electrons, and dxy + dx²−y² − (dxz + dyz)/2 − dz² is +0.30, with z along the axis of Vzz. These counts move charge from anions to cations, so they compare only between sites with like neighbours, and to about 0.03 electron. A positive imbalance makes Vzz more positive, but uneven p orbitals, which aren't counted, often outweigh it.", "Where the asymmetry is near 1, Vzz's sign and axis say little.", "The remaining notes are on the crystal's structure and ground state.", "The crystal's structure is within 0.1 Å of space group C2.", "The crystal's relaxation began in space group C2 with 11 atoms in the primitive cell, and didn't keep that symmetry.", "The electrons with a U may settle in several states, and this is the lowest that a search found in this cell."]}, "run_times": {"this_property": ["r²SCAN+U single point with electric field gradients (22 atoms, 168 k-points, spin-polarised): 38 s on 16 vCPUs (AMD EPYC).", "r²SCAN+U single point (22 atoms, 168 k-points, spin-polarised): 46 s on 16 vCPUs (AMD EPYC).", "Together these used 22 vCPU-minutes."]}}